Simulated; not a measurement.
{"formula": "Mn4Ni8Ga3Ge", "space_group": "R-3m", "property": "orbital make-up of the electronic states", "method": {"name": "r²SCAN, with Löwdin's projections of the states", "program": "our DFT code", "known_error": "In our tests on 61 crystals, our DFT code and VASP agreed within 0.05 eV on a centre and 1 point on a share nine times in ten, but another choice of orbitals often changes a share by 10 to 60% of itself, and typically moves a centre by 0.1 eV, or by 0.3 for an early metal's d and 0.7 for a metal's p."}, "notes": ["Our DFT code projects the states on free atoms' orbitals, made orthogonal by Löwdin's method, and our own script averages over energy, so counts and shares are approximate.", "A shell's centre is the mean energy of the middle 80% of its filled states, over all its element's atoms, and its marks are the means around their 10% and 90% points. Its count includes its share of the bonds, so a formally empty shell has one too.", "Energies are from the Fermi level, and states are counted down to −12 eV, or −17 for Ga 4s, Ga 4p, Ge 4s and Ge 4p. A shell may have gaps between its marks, so its centre is a mean and needn't be a level. Weight in a distant band can pull a mark far out, and the centre too.", "Densities of states are of both spins, and are converged to about 5%, except beside narrow peaks and in dips. Those at the Fermi level are averaged over about 0.1 eV, so beside a steep edge they take in its tail.", "The rest of the states lies in shells that aren't named, such as most elements' outer s, or in no orbital, as between the atoms. Most metals' empty p shells aren't projected on, so their neighbours' counts and shares take in part of that weight.", "The remaining notes are on the crystal's structure and ground state.", "r²SCAN can give a metal moments that are too large, or that the real one lacks, and can choose the wrong order."], "values": {"filled_shells": {"Mn 3d": {"electrons_per_atom": 5.6, "centre_eV": -3.03, "lower_mark_eV": -4.9, "upper_mark_eV": -1.3}, "Ni 3d": {"electrons_per_atom": 8.9, "centre_eV": -2.37, "lower_mark_eV": -4.1, "upper_mark_eV": -1.2}, "Ga 4s": {"electrons_per_atom": 1.3, "centre_eV": -7.88, "lower_mark_eV": -9.7, "upper_mark_eV": -3.5}, "Ga 4p": {"electrons_per_atom": 2.9, "centre_eV": -4.12, "lower_mark_eV": -6.8, "upper_mark_eV": -1.2}, "Ge 4s": {"electrons_per_atom": 1.5, "centre_eV": -10.08, "lower_mark_eV": -11.5, "upper_mark_eV": -4.8}, "Ge 4p": {"electrons_per_atom": 3.4, "centre_eV": -4.68, "lower_mark_eV": -6.8, "upper_mark_eV": -1.3}}, "states_at_the_fermi_level_per_eV_per_atom": 0.64, "mean_states_per_eV_per_atom_in_ranges_from_the_fermi_level": {"−1.5 to 0 eV": 0.65, "−0.3 to 0 eV": 0.74, "0 to 0.3 eV": 0.56, "0 to 1.5 eV": 0.44}, "shares_at_the_fermi_level_percent": {"Ni 3d": 63, "Mn 3d": 12, "Ga 4p": 11, "Ge 4p": 3, "Ga 4s": 2, "Ge 4s": 1, "the rest": 8}, "states_at_the_fermi_level_per_eV_per_atom_of_its_element": {"Mn 3d": 0.3, "Ni 3d": 0.81, "Ga 4s": 0.052, "Ga 4p": 0.39, "Ge 4s": 0.064, "Ge 4p": 0.34}}, "structure": {"cell": {"a": 4.08, "c": 39.99}, "sites": [["Mn", "6c", 0, 0, 0.1245], ["Mn", "6c", 0, 0, 0.3751], ["Ni", "6c", 0, 0, 0.0622], ["Ni", "6c", 0, 0, 0.187], ["Ni", "6c", 0, 0, 0.3125], ["Ni", "6c", 0, 0, 0.4376], ["Ga", "3a", 0, 0, 0], ["Ga", "6c", 0, 0, 0.2498], ["Ge", "3b", 0, 0, 0.5]], "relaxed_in": "r²SCAN", "starting_structure": "a calculated one, made by putting other elements into a structure from the Materials Project or the Crystallography Open Database and relaxing it with the learned potential PET-OMat"}, "ground_state": {"method": "r²SCAN", "program": "our DFT code", "energy_above_hull_meV_per_atom": 13, "magnetic_order": "ferromagnetic"}, "notes_on_the_results": {"notes": ["Within 1.5 eV of the Fermi level the density of states, per eV and atom and averaged over about 0.1 eV, is highest (1.90) at the lower end of that range. Within 1.5 eV of the Fermi level it is lowest (0.28) at −0.60 eV."]}, "run_times": {"this_property": ["Our DFT code, r²SCAN single point with density of states (16 atoms, 10×10×10 k-mesh, 19×19×19 k-mesh for the density of states, spin-polarised): 9.5 min on 16 vCPUs (AMD EPYC)."]}}